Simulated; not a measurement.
{"formula": "Tl2SeO4", "space_group": "Pnma", "property": "a first look at the mean thermal expansion and, from orthorhombic up, each axis's", "method": {"name": "quasi-harmonic phonons in a learned potential, starting from the crystal as relaxed in r²SCAN", "program": "the learned potential PET-OMAD", "settings": {"potential": "PET-OMAD"}, "in_general": "The potential, not DFT, relaxes the crystal, whose phonons are calculated with it pulled and pushed. Grüneisen's relation gives the expansion, at the volume of 0 K. A potential's phonons can change erratically with strain. Which axis expands most is often wrong. The potential gives the forces and stresses. Our own scripts relax the crystal and take its compliance and force constants by finite differences, phonopy interpolates those, and the scripts sum over the modes."}, "caution": "Some of these results are doubtful; see the notes after them.", "values": {"mean_linear_thermal_expansion_at_300_K_by_a_learned_potential_in_10⁻⁶/K": null, "mean_linear_thermal_expansion_from_300_to_1000_K_by_a_learned_potential_in_10⁻⁶/K": null, "mean_Grüneisen_parameter_at_300_K_by_a_learned_potential": null, "thermal_pressure_coefficient_at_300_K_by_a_learned_potential_in_MPa/K": null, "Reuss_bulk_modulus_at_300_K_by_a_learned_potential_in_GPa": null, "heat_capacity_at_constant_pressure_at_300_K_by_a_learned_potential_in_J/(K·mol_of_atoms)": null, "thermal_expansion_along_a_at_300_K_by_a_learned_potential_in_10⁻⁶/K": null, "thermal_expansion_along_b_at_300_K_by_a_learned_potential_in_10⁻⁶/K": null, "thermal_expansion_along_c_at_300_K_by_a_learned_potential_in_10⁻⁶/K": null}, "structure": {"cell": {"a": 8.008, "b": 5.874, "c": 11.257}, "sites": [["Tl", "4c", 0.0153, 0.25, 0.2226], ["Tl", "4c", 0.3252, 0.25, 0.9186], ["Se", "4c", 0.2933, 0.25, 0.5712], ["O", "4c", 0.2537, 0.25, 0.4265], ["O", "4c", 0.4953, 0.25, 0.5982], ["O", "8d", 0.2077, 0.0176, 0.6277]], "relaxed_in": "r²SCAN", "starting_structure": "a measured one from the Crystallography Open Database"}, "notes_on_the_results": {"notes": ["Thermal expansion, quasi-harmonic to first order, in the learned potential PET-OMAD, which learned PBEsol: not settled, since on a structure that the potential relaxed and DFT didn't, the crystal's phonons, averaged over its pulls and pushes, have an imaginary mode of 16i cm⁻¹ at q = (0.15, 0.04, 0.08), which has 66% of its kinetic energy on Tl. It may be unstable, or turn so under a slight strain, but a potential can also invent such a mode. Here q is in the reciprocal axes of the conventional cell."]}, "run_times": {"this_calculation": ["The learned potential PET-OMAD, relaxation (28 atoms): 19 s on 4 vCPUs (AMD EPYC).", "The learned potential PET-OMAD, relaxation, and quasi-harmonic phonons in supercells (28-atom unit cell): 11 min on 4 vCPUs (AMD EPYC).", "Together these used 45 vCPU-minutes."]}}